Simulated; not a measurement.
{"formula": "V2Rh3Pd3", "space_group": "Pmmm", "property": "magnetic ground state among collinear orders", "method": {"name": "r²SCAN", "program": "dft", "known_error": "On metals of V to Ni other than oxides and halides in our tests, it told rightly whether a magnet has a net moment or is an antiferromagnet in 82 of 96, made strong magnets' net moments 14% too large on average, and gave moments to 13 of 22 that have no magnetic order. Its competing phases and elements may have used any of our builds. Put on one zero, their energies agreed within 0.13 meV per atom in nine of ten, but about one magnetic run in fifty ended in another state."}, "notes": ["The moments are spins alone, and a site's is that within a sphere whose radius is about 0.4 of its atom's shortest bond.", "A label such as Rh1 counts that element's sites, in the structure's order.", "The polarisation is averaged over about 0.1 eV.", "Moments that are too large can reverse the polarisation's sign, as they do in iron.", "In our tests r²SCAN made most magnetic metals' net moments too large, a few by over half. A weak moment can be several times too large, and even a large one may not be real."], "caution": "Some of these results are doubtful; see the notes after them.", "structure": {"cell": {"a": 3.827, "b": 3.895, "c": 7.508}, "sites": [["V", "2q", 0, 0, 0.2446], ["Rh", "1b", 0.5, 0, 0], ["Rh", "1d", 0.5, 0, 0.5], ["Rh", "1e", 0, 0.5, 0], ["Pd", "1g", 0, 0.5, 0.5], ["Pd", "2t", 0.5, 0.5, 0.2484]], "relaxed_in": "r²SCAN", "starting_structure": "a calculated one from the Alexandria database"}, "values": {"magnetic_order": "ferrimagnetic", "kind_of_order_is_decided_in_this_method": true, "net_moment_μB_per_formula_unit": 0.25, "magnetisation_T": 0.027, "site_moments_μB": {"V": 1.14, "Rh1": -0.55, "Rh2": -0.55, "Rh3": -0.59, "Pd1": -0.19, "Pd2": -0.2}, "spin_polarisation_at_fermi_level_percent": 44, "list_of_orders": [{"order": "the ground state's order (spins opposed in all of the Rh1–V pairs at 2.65 Å, none of the V–V pairs at 3.67 Å, none at 3.83 Å and none at 3.89 Å)", "energy_meV_per_magnetic_atom": 0}, {"order": "spins opposed in all of the V–V pairs at 3.67 Å, all at 3.83 Å and all at 3.89 Å (no moment on Rh)", "energy_meV_per_magnetic_atom": 4.5}, {"order": "spins opposed in none of the V–V pairs at 3.67 Å, none at 3.83 Å and all at 3.89 Å (0.9 μB on V and 0.1 μB on Rh)", "energy_meV_per_magnetic_atom": 27}]}, "ground_state": {"method": "r²SCAN", "program": "dft", "energy_above_hull_meV_per_atom": 76}, "notes_on_the_results": {"notes": ["By their coarse meshes of k-points, the list's energies can be several meV off.", "Spins are opposed in all of the Rh3–V pairs at 2.68 Å and in none of the V–V pairs at 3.67 Å.", "This is the lowest state found from 29 collinear starts. The list's distances and energies, per magnetic atom, are from rougher runs with fewer k-points, on the structure relaxed from parallel spins. Some spins of a parallel start turned over by themselves, so there is no relaxed parallel state to compare with. The list leaves out further states, from +29 up. The atoms that count as magnetic here are all of the V and 1/3 of the Rh."]}}